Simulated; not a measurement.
{"formula": "Tl2Mn2TiSe4", "space_group": "C2/m", "property": "refractive index and optical absorption", "method": {"name": "r²SCAN by independent particles, moved to HSE06's gap, without excitons, local fields, phonons or spin–orbit coupling", "program": "dft", "known_error": "We have no test on magnets, and in our tests on 54 other crystals with direct gaps over 1.2 eV, it missed the refractive index measured below the gap by 3% on average."}, "notes": ["Spin–orbit coupling, which is left out, narrows the band gap by an estimated 0.05 eV, and may move the onsets by as much.", "HSE06 can hold up moments and open a false gap in a compound that is really a metal, as many with one d electron or a mixed valence are.", "The onsets share the error of HSE06's gap. In our tests on 44 magnetic insulators of 3d metals, HSE06 missed the measured gap, mostly an edge of absorption, by 0.7 eV on average, and was usually too wide.", "The remaining notes are on the crystal's structure and ground state.", "r²SCAN can choose the wrong magnetic order, or give one to a crystal that really has none."], "caution": "Some of these results are doubtful; see the notes after them.", "structure": {"cell": {"a": 14.635, "b": 3.968, "c": 7.868, "beta": 106.37}, "sites": [["Tl", "4i", 0.1278, 0, 0.5493], ["Mn", "4i", 0.3299, 0, 0.0261], ["Ti", "2a", 0, 0, 0], ["Se", "4i", 0.1972, 0, 0.1773], ["Se", "4i", 0.4905, 0, 0.2312]], "relaxed_in": "r²SCAN", "starting_structure": "a calculated one from the Alexandria database"}, "values": {"refractive_index_at_long_wavelengths": 3.02, "electronic_permittivity": 9.14, "refractive_index_at_589_nm": 3.56, "refractive_index_at_589_nm_by_polarisation": {"along b": 3.21, "at 7° from c": 3.58, "nearly perpendicular to the bc plane": 3.87}, "birefringence_at_long_wavelengths": 0.206, "birefringence_at_589_nm": 0.657, "abbe_number": null, "onset_of_direct_absorption_at_1_per_μm_eV": 1.37, "onset_above_band_gap_eV": 0.1, "onset_of_direct_absorption_at_10_per_μm_eV": 1.48, "direct_absorption_at_589_nm_per_μm": 9.3, "efficiency_of_an_ideal_solar_cell_0.5_μm_thick_by_direct_absorption_percent": 30.2}, "ground_state": {"method": "r²SCAN", "program": "dft", "energy_above_hull_meV_per_atom": 31, "magnetic_order": "antiferromagnetic"}, "notes_on_the_results": {"notes": ["Every transition is moved up by 0.86 eV, which makes the least direct gap 1.37 eV, as in HSE06. The band gap in HSE06 is 1.27 eV, and without phonons nothing is absorbed between the two.", "The transition across r²SCAN's least direct gap is weak: its Kane energy 2|p|²/m is 0.14 eV, as a mean over polarisations. The first transition at that point whose mean Kane energy is 1 eV or more lies 2.54 eV higher.", "Some polarisation reaches 1 per μm at 1.37 eV, and at 1.75 eV all of them do, a spread of 0.38 eV. The first polarisation lies along b and the last at 21° from c, 90° apart.", "Up to 8 eV, the mean ε₂, smoothed by 0.1 eV, has peaks of 3.2 at 1.5 eV and 10 at 4.4 eV.", "Light of 589 nm lies above the direct gap, so the index there is the real part of a complex one, which we haven't tested and which can change fast with the wavelength. The mean index rises by 0.1631 from 656 to 486 nm, for an Abbe number of 15.7, which doesn't count, since the crystal absorbs at or near those wavelengths.", "Sunlight (AM1.5G) offers 36.5 mA/cm² above the band gap of 1.27 eV, of which a film 500 nm thick on a mirror, with no reflection at its front, absorbs 33.5 by direct transitions. With only the radiative loss of a perfect absorber with that gap, a film's efficiency would be 30.2%. That is as uncertain as the absorption near the edge.", "The shift exceeds the gap that it corrects, so the strength of the absorption near the edge is uncertain. Where that absorption is strong, the index is uncertain too, even at long wavelengths. In a magnet one shift for all transitions is crude, and those within an ion's own shell, which colour many such crystals, are missing. If p, d or f levels of Tl form a band edge, spin–orbit coupling mixes them, which can brighten a weak or forbidden transition, though not one that parity forbids, and can shrink the spread between polarisations.", "The remaining notes are on the crystal's structure and ground state.", "The ground state's band edges weren't searched for again with spin–orbit coupling, so its gap with that may be too wide.", "Without a U, the gap in r²SCAN of a compound with moments on an open d shell can be several times too narrow."]}, "run_times": {"this_property": ["HSE06 single point with band energies (18 atoms, 24 k-points, bands at 3 k-points, spin-polarised): 75 s on 16 vCPUs (Intel Xeon).", "r²SCAN single point with independent-particle optics (18 atoms, 96 k-points, 48-point k-mesh for the optics, 243 bands, k·p interpolation between the k-points, spin-polarised): 2.0 min on 16 vCPUs (Intel Xeon).", "r²SCAN single point with independent-particle optics (18 atoms, 96 k-points, 1 k-point for the optics, 57 empty bands, spin-polarised): 2.0 min on 16 vCPUs (Intel Xeon).", "Together these used 85 vCPU-minutes."]}}